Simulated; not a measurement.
{"formula": "Ba4Ti11O26", "space_group": "P1", "property": "spin–orbit splittings at the band edges", "method": {"name": "r²SCAN with spin–orbit coupling", "program": "dft", "known_error": "In our tests on 11 semiconductors with no atom heavier than tellurium, r²SCAN's split-off energies were typically 5% under the measured ones (in Carrier and Wei, arXiv:cond-mat/0403409), while its gaps are usually too narrow, and its spin splittings have had only one test against measurement (Sakano et al., arXiv:1205.3005)."}, "notes": ["The bands, and so the gap, were made self-consistent with spin–orbit coupling, with no atom moved.", "Coordinates of k are in the reciprocal axes of the conventional cell.", "The remaining notes are on the crystal's structure and ground state.", "In a wide-gap oxide of Ti, V, Nb, Ta, Mo or W, the gap in r²SCAN is typically 0 to 15% below the measured edge of absorption, by our tests."], "caution": "The crystal's structure or ground state is in some doubt; see the notes after the results.", "structure": {"cell": {"a": 7.789, "b": 7.837, "c": 9.935, "alpha": 76.2, "beta": 66.98, "gamma": 75.75}, "sites": [["Ba", "1a", 0, 0, 0], ["Ba", "1a", 0.209, 0.2, 0.4702], ["Ba", "1a", 0.4931, 0.9852, 0.9962], ["Ba", "1a", 0.7141, 0.2058, 0.4574], ["Ti", "1a", 0.1048, 0.3516, 0.1377], ["Ti", "1a", 0.1154, 0.8699, 0.3196], ["Ti", "1a", 0.236, 0.4556, 0.8053], ["Ti", "1a", 0.3656, 0.5852, 0.4659], ["Ti", "1a", 0.4566, 0.7777, 0.6848], ["Ti", "1a", 0.5772, 0.3563, 0.1315], ["Ti", "1a", 0.6135, 0.8746, 0.3278], ["Ti", "1a", 0.7197, 0.4558, 0.8031], ["Ti", "1a", 0.8381, 0.6148, 0.0128], ["Ti", "1a", 0.8631, 0.5858, 0.4669], ["Ti", "1a", 0.9629, 0.7726, 0.6771], ["O", "1a", 0.0705, 0.118, 0.2489], ["O", "1a", 0.0956, 0.5737, 0.9952], ["O", "1a", 0.0962, 0.6366, 0.4788], ["O", "1a", 0.2167, 0.2549, 0.9437], ["O", "1a", 0.2154, 0.8061, 0.1505], ["O", "1a", 0.2335, 0.7109, 0.6659], ["O", "1a", 0.3345, 0.379, 0.6189], ["O", "1a", 0.3398, 0.3243, 0.1497], ["O", "1a", 0.3536, 0.9089, 0.8194], ["O", "1a", 0.3615, 0.8374, 0.3512], ["O", "1a", 0.4626, 0.4457, 0.3235], ["O", "1a", 0.4698, 0.5142, 0.791], ["O", "1a", 0.4959, 0.9585, 0.5196], ["O", "1a", 0.6033, 0.6197, 0.4702], ["O", "1a", 0.6213, 0.1037, 0.2331], ["O", "1a", 0.6118, 0.5734, 0.9952], ["O", "1a", 0.7019, 0.2539, 0.9406], ["O", "1a", 0.7284, 0.7682, 0.1495], ["O", "1a", 0.7326, 0.7105, 0.6682], ["O", "1a", 0.8315, 0.3802, 0.1324], ["O", "1a", 0.8446, 0.3773, 0.6195], ["O", "1a", 0.8567, 0.8306, 0.3556], ["O", "1a", 0.8571, 0.8419, 0.8579], ["O", "1a", 0.9627, 0.5092, 0.8092], ["O", "1a", 0.9794, 0.4521, 0.3226], ["O", "1a", 0.9763, 0.9721, 0.5468]], "relaxed_in": "r²SCAN", "starting_structure": "a calculated one from the Materials Project"}, "values": {"r²SCAN_gap_without_the_coupling_eV": 3.03, "r²SCAN_gap_with_the_coupling_eV": 3.03, "valence_top_at": "near k = (0.04, 0.46, −0.04)", "conduction_bottom_at": "zone-boundary point k = (0, 0.5, 0.5)", "valence_spin_splitting_meV": 3, "valence_spin_splitting_coefficient_α_eV_Å": "under 0.05", "conduction_spin_splitting_meV": 0, "conduction_spin_splitting_coefficient_α_eV_Å": "under 0.05"}, "ground_state": {"method": "r²SCAN", "program": "dft", "energy_above_hull_meV_per_atom": 23, "magnetic_order": "none"}, "notes_on_the_results": {"notes": ["Without the coupling, neither edge is a threefold level that lies clear of the other bands, so no split-off energy is given.", "Spins at the valence edge: the band's two branches lie 3.1 meV apart. The edge lies 0.066 Å⁻¹ from the zone-boundary point k = (0, 0.5, 0), where time reversal makes them meet, and under 1 meV higher than the band there. Near that point they have no splitting that is linear in k, or one with a coefficient under 0.05 eV Å. The fit gives about 0.038, which is too small to be resolved here.", "Spins at the conduction edge: the band's two branches lie within 1 meV of each other. Near the zone-boundary point k = (0, 0.5, 0.5) they have no splitting that is linear in k, or one with a coefficient under 0.05 eV Å. The fit gives about 0.011, which is too small to be resolved here.", "The remaining notes are on the crystal's structure and ground state.", "Learned potentials relaxed some other structures of this formula and put them higher, and DFT didn't calculate them, so one may still be lower."]}, "run_times": {"this_property": ["r²SCAN+SOC single point with band energies (41 atoms, 18 k-points, with a search for the band edges over many further k-points): 4.2 min on 16 vCPUs (AMD EPYC)."]}}